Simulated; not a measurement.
{"subject": "Diffusion of one Zr adatom on W(110)", "series": ["Adatoms on W(110), in which the adatom changes", "Zr adatoms on metals' bcc (110) faces, in which the substrate's metal changes"], "substrate": "The cell has W₆₄ and one adatom, in 10.95 × 10.95 Å at 109°, and is 22.2 Å high. It was cut from the bcc crystal (a = 3.162 Å in r²SCAN+rVV10), with close-packed rows along x, and its lowest 32 atoms are held. The clean slab was relaxed in each semilocal method, also from one random shake, which found nothing lower by over 0.02 eV. No other reconstruction was tried, whatever the real face does.", "method": {"r²SCAN+rVV10": "Plane-wave PAW in the DFT code, with a cutoff of 450 eV (the middle of a smooth one), 3 × 3 k-points centred on Γ, Gaussian smearing of 0.15 eV extrapolated to zero, and a dipole correction. Spin is collinear, with a free moment. Each site and saddle is converged to 0.03 eV/Å on DFT's own forces, and each saddle's DFT curvature along its path is negative or nearly zero, unless a doubt says otherwise. Forces had an SCF tolerance of 1e-6 eV an atom, which is looser than the default. Each energy had the default, and the program's search for lower electronic states.", "PBEsol": "Converged in the same way at its own lattice constant (-0.2%), with a cutoff of 420 eV. Its points began at r²SCAN+rVV10's, and it had no search of its own for other sites or paths.", "RPBE": "Converged in the same way at its own lattice constant (+1.1%), with a cutoff of 420 eV. Its points began at r²SCAN+rVV10's, and it had no search of its own for other sites or paths.", "search": "The learned potential PET-MAD-S v1.6.0 and then PET-OMAD-S v1.0.0, corrected to this case's 10 r²SCAN+rVV10 points, proposed the structures. From 6 unlike places it found 1 site and traced 2 paths between sites, and 2 exchanges with one surface atom, of which DFT followed the lowest if it came within about 0.6 eV of the hops. Every energy here is DFT's, but which sites a saddle joins, and the stability of each point in other directions, rest on that corrected potential. An exchange that DFT didn't follow can still end far below the adatom's lowest site.", "left_out": "The energies have no zero-point or thermal part, and no spin–orbit coupling. The cell is neutral, and the surface has no defects but those named."}, "known_errors": ["Against 87 measured barriers on flat faces, mostly of metals, r²SCAN+rVV10's median error is 26% (0.08 eV), more often too high than too low, which misses our mark of 20%. Between cases that share an adatom or a substrate and differ by over 0.1 eV, it has the right order in 169 of 186 pairs, with a mean error of 47% of the mean difference. The measurements have errors too, and those of different laboratories sometimes differ severalfold. On the 67 that all three have, the median errors are 25% in r²SCAN+rVV10, 26% in PBEsol and 19% in RPBE.", "Against 26 measured adsorption energies of metal atoms, nearly all on metals, r²SCAN+rVV10's median error is 26% (0.53 eV; always guessing the measured median gives 15%), and it binds too strongly in 21. That misses our mark of 10%.", "A harder search from other starts, begun on another potential, was made for 24 random cases of this sort. It changed none of 31 barriers by over 0.03 eV, and 2 more had a value in only one of the searches. Rearranged structures are only met by chance, and it met one over 0.1 eV below the usual search's lowest in 1 of those cases. In one its lowest site was 1.6 eV (20%) higher.", "In 15 random cases on flat metals, two more layers with a finer k-mesh and more vacuum changed barriers by a mean of 0.01 eV (2% of their mean size) and at most 0.03 eV, and adsorption energies by a mean of 0.04 eV (1% or less of their mean size) and at most 0.14 eV. In 1 case the larger cell gave no barrier. In one more the two cells' lowest sites were unlike structures, 2.8 eV apart.", "In 11 random cases on flat metals, a wider cell changed barriers by a mean of 0.01 eV (3% of their mean size) and at most 0.07 eV, and adsorption energies by a mean of 0.04 eV (1% of their mean size) and at most 0.11 eV. In one more the two cells' lowest sites were unlike structures, 1.1 eV apart."], "meanings": "An adsorption energy is from the clean slab and the free atom, and is negative where the atom binds. A barrier for hopping is the highest saddle on the lowest route that was found from the adatom's lowest site to a copy of it, less that site's energy. A structure counts as rearranged, and not as a site, if an atom of the slab has left its place, or if the adatom lies over 2 Å below where it would touch the slab from above (by covalent radii).", "energies_eV": {"barrier for hopping, in the easiest direction": {"r²SCAN+rVV10": 0.454, "PBEsol": 0.446, "RPBE": 0.423}, "adsorption energy": {"r²SCAN+rVV10": -6.361, "PBEsol": -7.018, "RPBE": -5.948}}, "agreement_between_methods": ["The barrier for hopping spans 0.031 eV among these 3 methods, or 7% of their mean size.", "The adsorption energy spans 1.070 eV among these 3 methods, or 17% of their mean size.", "They agree on the sign of each energy that more than one of them gives."], "rates_per_second": {"about": "At 25, 100, 250 and 400 °C, for crossing one copy of that saddle from the site that its barrier counts from, by transition-state theory with no tunnelling or recrossing. Every method takes r²SCAN+rVV10's prefactors, which treat the adatom alone, on a held slab, as a quantum harmonic oscillator. The prefactors haven't been checked against measurements, and an error of 0.1 eV in a barrier changes a rate 49-fold at 25 °C and 5.6-fold at 400 °C.", "hopping, in the easiest direction": {"prefactor": "1.8e12, 1.8e12, 1.8e12, 1.8e12 (from vibrations of 1.7, 3.1 and 6.4 THz at the site, and 2.9 and 6.3 THz across the saddle)", "r²SCAN+rVV10": "3.9e4, 1.4e6, 7.8e7, 7.3e8", "PBEsol": "5.3e4, 1.7e6, 9.3e7, 8.4e8", "RPBE": "1.3e5, 3.6e6, 1.6e8, 1.3e9", "fastest_over_slowest": "3.3, 2.6, 2, 1.7"}}, "routes_in_r²SCAN+rVV10": {"barrier for hopping, in the easiest direction": "Routes of this height span the whole plane. On the corrected potential one of them has 1 move, of 2.7 Å, and advances by (-2.7, 0.0) Å."}, "sites_and_saddles_in_r²SCAN+rVV10": {"lowest site": {"place": "a long bridge (the lattice's own site)", "nearest_neighbours_A": "2 W at 2.67, 2 W at 3.00", "height_over_the_clean_slab's_outermost_atom_A": 2.12, "most_displaced_atom_of_the_slab": "W, by 0.08 Å", "adatom's_Bader_charge_e": 0.89, "adatom's_Hirshfeld_moment_muB": 0.7, "cell's_moment_muB": 1.0, "change_in_the_work_function_eV": -0.95, "atoms_around_the_adatom_A": "Zr 0.00 0.00 0.00; W -0.93 -1.32 -2.13; W 0.93 1.32 -2.13; W -1.80 1.27 -2.05; W 1.80 -1.27 -2.05; W 0.00 0.00 -4.30"}, "saddle of the hop": {"energy_over_the_lowest_site_eV": 0.454, "place": "a short bridge", "nearest_neighbours_A": "2 W at 2.60", "height_over_the_clean_slab's_outermost_atom_A": 2.14, "most_displaced_atom_of_the_slab": "W, by 0.09 Å", "adatom's_Bader_charge_e": 0.91, "adatom's_Hirshfeld_moment_muB": 0.55, "cell's_moment_muB": 0.77, "change_in_the_work_function_eV": -0.91, "adatom's_rough_share_of_the_motion_along_the_path": 0.97, "atoms_around_the_adatom_A": "Zr 0.00 0.00 0.00; W 0.43 -1.37 -2.17; W -0.43 1.37 -2.17; W -2.26 -1.27 -2.08; W 2.26 1.27 -2.08; W 3.17 -1.29 -2.10; W -3.17 1.29 -2.10"}}, "clean_surface": {"work_function_eV": {"r²SCAN+rVV10": 4.98, "PBEsol": 4.91, "RPBE": 4.67}, "top_layer's_d_band_centre_from_the_Fermi_level_eV": {"r²SCAN+rVV10": {"W": 0.0}}}, "free_atom": {"moment_muB": {"r²SCAN+rVV10": 4.0, "PBEsol": 4.0, "RPBE": 2.0}, "note": "Each is that method's lowest state, while the real atom has 2 unpaired electrons (by ASE's table)."}, "run_times": ["r²SCAN+rVV10 relaxation of a bulk metal in the DFT code (1 atoms): 9 s on 8 vCPUs (AMD EPYC).", "r²SCAN+rVV10 relaxation of a clean slab (64 atoms): 432 s on 16 vCPUs (AMD EPYC).", "search for sites and paths on the learned potential PET-MAD-S v1.6.0 (65 atoms): 185 s on 8 vCPUs (AMD EPYC).", "r²SCAN+rVV10 single points that steer the search in the DFT code, 2 runs (65 atoms): 207 to 394 s each on 16 vCPUs (AMD EPYC, Intel Xeon).", "search for sites and paths on the learned potential PET-OMAD-S v1.0.0, corrected to the DFT points so far, 2 runs (65 atoms): 133 to 211 s each on 8 vCPUs (AMD EPYC).", "r²SCAN+rVV10 points that settle a minimum, and its search for lower states, in the DFT code (65 atoms): 504 s on 16 vCPUs (AMD EPYC).", "r²SCAN+rVV10 points that settle a saddle, and its search for lower states, in the DFT code (65 atoms): 640 s on 16 vCPUs (AMD EPYC).", "r²SCAN+rVV10 single point of a clean slab, with the search for lower states, in the DFT code (64 atoms): 322 s on 16 vCPUs (AMD EPYC).", "r²SCAN+rVV10 states of a free atom in the DFT code (1 atoms): 291 s on 8 vCPUs (AMD EPYC).", "r²SCAN+rVV10 single points for the adatom's vibrations in the DFT code, 2 runs (65 atoms): 534 to 620 s each on 16 vCPUs (AMD EPYC, Intel Xeon).", "PBEsol relaxation of a bulk metal in the DFT code (1 atoms): 8 s on 8 vCPUs (AMD EPYC).", "PBEsol relaxation of a clean slab, 2 runs (64 atoms): 22 to 196 s each on 16 vCPUs (AMD EPYC).", "PBEsol single point of a clean slab, with the search for lower states, in the DFT code (64 atoms): 198 s on 16 vCPUs (AMD EPYC).", "PBEsol states of a free atom in the DFT code (1 atoms): 100 s on 8 vCPUs (AMD EPYC).", "PBEsol points that settle a minimum, and its search for lower states, in the DFT code (65 atoms): 395 s on 16 vCPUs (Intel Xeon).", "PBEsol points that settle a saddle, and its search for lower states, in the DFT code (65 atoms): 1,035 s on 16 vCPUs (Intel Xeon).", "RPBE relaxation of a bulk metal in the DFT code (1 atoms): 7 s on 8 vCPUs (AMD EPYC).", "RPBE relaxation of a clean slab, 2 runs (64 atoms): 18 to 209 s each on 16 vCPUs (AMD EPYC).", "RPBE single point of a clean slab, with the search for lower states, in the DFT code (64 atoms): 231 s on 16 vCPUs (AMD EPYC).", "RPBE states of a free atom in the DFT code (1 atoms): 22 s on 8 vCPUs (AMD EPYC).", "RPBE points that settle a minimum, and its search for lower states, in the DFT code (65 atoms): 1,057 s on 16 vCPUs (Intel Xeon).", "RPBE points that settle a saddle, and its search for lower states, in the DFT code (65 atoms): 993 s on 16 vCPUs (Intel Xeon)."]}